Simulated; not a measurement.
{"formula": "Ta2CuAu", "space_group": "Pmm2", "property": "plasma frequency and Fermi velocity", "method": {"name": "r²SCAN", "program": "The DFT code and BoltzTraP2 26.3.1", "known_error": "In our tests on 28 metals, its plasma frequencies missed the measured ones by 13% in the median and were mostly too high, most of all in the magnets Fe and FeSn, at 1.7 and 2.6 times the measured."}, "notes": ["BoltzTraP2 interpolated the bands from 504 irreducible k-points. The sums over the Fermi surface are at 300 K, without spin–orbit coupling. The plasma frequency is Drude's, unscreened. All electrons are taken to have one mean free path λ, which isn't calculated. Correlations that make electrons heavier are left out."], "values": {"plasma_frequency_eV": 4.28, "rms_fermi_velocity_1e5_m_per_s": 5.02, "resistivity_times_mean_free_path_1e-16_ohm_m2": 14.3, "lowest_plasma_frequency_eV": 3.46, "highest_plasma_frequency_eV": 4.86, "resistivity_times_mean_free_path_along_best_axis_1e-16_ohm_m2": 10.6, "resistivity_times_mean_free_path_along_worst_axis_1e-16_ohm_m2": 23.4}, "structure": {"cell": {"a": 3.045, "b": 3.613, "c": 5.921}, "sites": [["Ta", "1a", 0, 0, 0], ["Ta", "1d", 0.5, 0.5, 0.2691], ["Cu", "1a", 0, 0, 0.5037], ["Au", "1d", 0.5, 0.5, 0.7352]], "relaxed_in": "r²SCAN", "starting_structure": "a calculated one from the Alexandria database"}, "ground_state": {"method": "r²SCAN", "program": "dft", "energy_above_hull_meV_per_atom": 78, "magnetic_order": "none"}, "notes_on_the_results": {"notes": ["The plasma frequency is 4.86 eV along b, 4.38 along a and 3.46 along c, with a root mean square of 4.28. On their own k-mesh, these sums have 0.45 states per eV and atom at the Fermi level.", "The resistivity times λ is 10.6 × 10⁻¹⁶ Ω m² along b, 13.8 along a and 23.4 along c, with a harmonic mean of 14.3."]}, "run_times": {"this_property": ["r²SCAN single point with band energies, 3 runs (4 atoms, 700 k-points): from 17 s (bands at 320 k-points) to 32 s (bands at 504 k-points) on 4 vCPUs (Intel Xeon), summing to 71 s.", "BoltzTraP2, band interpolation and Boltzmann transport, 2 runs (4 atoms, 4 bands): 5 s (210 irreducible k-points) and 6 s (504 irreducible k-points) on 4 vCPUs (AMD EPYC).", "Together these used 5.5 vCPU-minutes."]}}